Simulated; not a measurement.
{"formula": "BaErCuSe3", "space_group": "Cmcm", "property": "dielectric response", "method": {"name": "r²SCAN perturbation theory for the field, and r²SCAN+rVV10 finite displacements for the vibrations, at 0 K", "program": "our DFT code", "known_error": "In our tests against measurements, in r²SCAN, electronic permittivities over 5, in transition metals' compounds, were typically 16% too high (12 crystals), and static ones under 20 in those compounds were 13% off (10, mostly measured at room temperature), but no tested crystal had 4f in the core without being an oxide."}, "notes": ["In our tests on crystals that have gaps under 1.5 eV and no Pb or Bi, the electronic permittivity was up to 40% off.", "Our six compounds of Cu had electronic permittivities 15 to 38% too high.", "The indices and the reflectance, at normal incidence, hold well below the gap and above the vibrations, and the polarisability is by Clausius and Mossotti's relation. A single permittivity is a mean over directions, and the single index and the reflectance follow from the mean electronic permittivity. The principal indices are listed lowest first, and the birefringence is their spread.", "Tensors have x along a and y in the plane of a and b, and a Born tensor is that of the atom at its site's listed position, with a row for each direction of the field. An element's sites are numbered in the structure's order.", "The listed frequencies are harmonic, at Γ and transverse, with each degenerate set given once. Stability away from Γ wasn't calculated.", "The remaining notes are on the crystal's structure and ground state.", "Er is calculated as trivalent, with its 4f electrons held in the core, so their moment and levels are left out. Its PAW file is pslibrary's, regenerated with an added f projector that was set by agreement with VASP.", "r²SCAN+rVV10 puts Cu's and Ag's filled d levels too high, so such a compound's gap is typically 0.6 to 1.1 eV too narrow, and can close."], "caution": "Some of these results are doubtful; see the notes after them.", "values": {"static_permittivity": 14.3, "electronic_permittivity": 6.79, "ionic_permittivity": 7.54, "refractive_index": 2.61, "principal_refractive_indices": [2.5, 2.656, 2.659], "birefringence": 0.159, "reflectance_below_the_gap": 0.198, "electronic_polarisability_Å3_per_formula_unit": 23.6, "static_permittivity_tensor": [[14.9, 0, 0], [0, 12.4, 0], [0, 0, 15.7]], "electronic_permittivity_tensor": [[7.07, 0, 0], [0, 6.25, 0], [0, 0, 7.05]], "born_charges_e": [{"site": "Ba", "mean": 2.94, "tensor": [[2.59, 0, 0], [0, 3.64, 0], [0, 0, 2.6]]}, {"site": "Er", "mean": 3.76, "tensor": [[4.38, 0, 0], [0, 2.36, 0.22], [0, 0.34, 4.54]]}, {"site": "Cu", "mean": 0.45, "tensor": [[0.52, 0, 0], [0, 0.37, 0], [0, 0, 0.45]]}, {"site": "Se1", "mean": -2.34, "tensor": [[-2.0, 0, 0], [0, -1.9, 0], [0, 0, -3.12]]}, {"site": "Se2", "mean": -2.4, "tensor": [[-2.74, 0, 0], [0, -2.24, 0.25], [0, 0.36, -2.23]]}], "infrared_active_frequencies_cm-1": [48, 65, 83, 88, 92, 92, 106, 121, 133, 145, 164, 166, 170, 174, 186, 191], "permittivity_that_each_adds": [0.36, 0.16, 0.26, 0.02, 0.24, 0.76, 1.18, 0.0, 2.29, 0.95, 0.13, 0.48, 0.1, 0.42, 0.05, 0.14], "other_optical_frequencies_cm-1": [53, 57, 65, 73, 85, 86, 97, 128, 133, 138, 152, 162, 164, 165, 181, 184, 197], "highest_polar_longitudinal_frequency_cm-1": 215}, "structure": {"cell": {"a": 4.121, "b": 13.897, "c": 10.49}, "sites": [["Ba", "4c", 0, 0.2536, 0.25], ["Er", "4a", 0, 0, 0], ["Cu", "4c", 0, 0.5329, 0.25], ["Se", "4c", 0, 0.9325, 0.25], ["Se", "8f", 0, 0.366, 0.5594]], "relaxed_in": "r²SCAN+rVV10", "starting_structure": "a calculated one from the Open Quantum Materials Database"}, "ground_state": {"method": "r²SCAN+rVV10", "program": "our DFT code", "energy_above_hull_meV_per_atom": 0, "magnetic_order_without_4f_moments": "none"}, "notes_on_the_results": {"notes": ["The least direct gap is only 1.42 eV in r²SCAN+rVV10, whose gaps are usually too narrow, so the electronic permittivity and the figures that grow with it may be too large. In our tests r²SCAN's ε∞ was 7% above measurement in GaAs, but 29% in Cu₂O, whose band edge has d states.", "Of the 7.54 that the ions add to the mean permittivity, 2.29 comes from the vibration at 133 cm⁻¹ (kinetic energy 65% Se and 25% Er), 1.18 from that at 106 cm⁻¹ (70% Ba, 18% Se and 11% Er) and 0.95 from that at 145 cm⁻¹ (55% Se and 35% Er). The lowest vibration that adds 0.1 or more is at 48 cm⁻¹ (37% Er, 32% Ba and 29% Se), and adds 0.36. The polar vibrations' mean frequency, weighted by what each adds and taken over inverse squares, is 106 cm⁻¹.", "The lowest optical vibration's kinetic energy is 37% Er, 32% Ba and 29% Se, and the highest one's 99% Se.", "The structure's symmetry forbids piezoelectricity."]}, "run_times": {"this_property": ["Our DFT code, r²SCAN+rVV10 finite-difference Γ-point phonons with their ground state (12 atoms, 96 k-points): 7.5 min on 16 vCPUs (AMD EPYC).", "Our DFT code, r²SCAN DFPT permittivity and Born charges with their ground state (12 atoms, 96 k-points, 96-point k-mesh for the field's response in a reduced basis): 6.2 min on 16 vCPUs (AMD EPYC).", "Together these used 3.7 vCPU-hours."]}}